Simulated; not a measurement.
{"formula": "Li6NiH8", "space_group": "Fm-3m", "property": "band gap", "method": {"name": "HSE06, without phonons or spin–orbit coupling", "program": "dft", "known_error": "In our tests on 44 magnetic insulators of 3d metals, HSE06 missed the measured gap, mostly an edge of absorption, by 0.7 eV on average, and was usually too wide."}, "notes": ["Whether the gap is direct is judged in the zone of the magnetic cell, which is twice as large as the crystal's primitive cell and folds its bands.", "HSE06 can open a false gap in a magnetic chalcogenide, pnictide or intermetallic compound of V, Cr, Fe, Co or Ni that is really a metal, or make a real gap far too wide: in one of our tests three times the measured one.", "The remaining notes are on the crystal's structure and ground state.", "r²SCAN can choose the wrong magnetic order, or give one to a crystal that really has none."], "caution": "The crystal's structure or ground state is in some doubt; see the notes after the results.", "values": {"band_gap_eV": 1.71, "gap_type": "indirect", "least_direct_gap_eV": 1.87}, "structure": {"cell": {"a": 7.868}, "sites": [["Li", "24d", 0, 0.25, 0.25], ["Ni", "4a", 0, 0, 0], ["H", "8c", 0.25, 0.25, 0.25], ["H", "24e", 0.2149, 0, 0]], "relaxed_in": "r²SCAN", "starting_structure": "a calculated one, made by putting other elements into a structure from the Materials Project or the Crystallography Open Database and relaxing it with the learned potential PET-OMat"}, "ground_state": {"method": "r²SCAN", "program": "dft", "energy_above_hull_meV_per_atom": 22, "band_gap_eV": 0.32, "magnetic_order": "antiferromagnetic"}, "notes_on_the_results": {"notes": ["The remaining notes are on the crystal's structure and ground state.", "In its magnetic order, a distortion strains the crystal by up to 0.7%, which is averaged out in the structure that is given."]}, "run_times": {"this_property": ["HSE06 single point (30 atoms, 32 k-points, spin-polarised): 16 s on 16 vCPUs (Intel Xeon)."]}}